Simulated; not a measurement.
{"formula": "La2InGa2", "space_group": "C2/m", "property": "electric field gradients and quadrupole couplings", "method": {"name": "r²SCAN", "program": "dft", "known_error": "In our tests on 74 crystals, none a known magnet or with a U, 83 quadrupole couplings lay typically 10% from the measured ones, but small ones can be far off, and in four salts with nearly degenerate d orbitals Fe's Mössbauer splittings were mostly 1.6 to 3 times too large."}, "notes": ["The gradients are for atoms at rest. Vzz is the tensor's principal value of largest size. A coupling is the size of eQVzz/h, for the isotope's tabulated quadrupole moment Q (Stone, IAEA, INDC(NDS)-0833, 2021). A site's number counts its element's sites in the structure's order.", "Spin–orbit coupling is left out, which can move the gradients at and beside In. In our tests it moved some heavy elements' by next to nothing, and Bi's in Bi₂Se₃ by over half.", "The gradients are those of the magnetic state, whose order, uneven filling of the orbitals or slight distortion can give a site a gradient or an asymmetry that the structure's symmetry forbids. Where it makes a site's atoms differ, the largest is given. An NQR line leaves out the hyperfine field of that order, which would split it.", "The remaining notes are on the crystal's structure and ground state.", "r²SCAN can give a metal moments that are too large, or that the real one lacks, and can choose the wrong order."], "caution": "Some of these results are doubtful; see the notes after them.", "structure": {"cell": {"a": 11.641, "b": 4.639, "c": 11.151, "beta": 118.26}, "sites": [["La", "4i", 0.0049, 0, 0.1809], ["La", "4i", 0.183, 0, 0.596], ["In", "4i", 0.2822, 0, 0.1479], ["Ga", "4i", 0.369, 0, 0.9399], ["Ga", "4i", 0.4804, 0, 0.6088]], "relaxed_in": "r²SCAN", "starting_structure": "a calculated one from the Alexandria database"}, "values": {"sites": {"La1": {"Vzz_1e21_V_per_m2": 9.16, "asymmetry": 0.09, "isotope": "139La", "quadrupole_coupling_size_MHz": 45.6, "highest_NQR_line_MHz": 9.77}, "La2": {"Vzz_1e21_V_per_m2": -2.88, "asymmetry": 0.4, "isotope": "139La", "quadrupole_coupling_size_MHz": 14.3, "highest_NQR_line_MHz": 3.02}, "In": {"Vzz_1e21_V_per_m2": -5.55, "asymmetry": 0.28, "isotope": "115In", "quadrupole_coupling_size_MHz": 104, "highest_NQR_line_MHz": 17.1}, "Ga1": {"Vzz_1e21_V_per_m2": 3.75, "asymmetry": 0.58, "Vzz_axis": "at 20° to its shortest bond (to Ga)", "isotope": "69Ga", "quadrupole_coupling_size_MHz": 15.5, "highest_NQR_line_MHz": 8.18}, "Ga2": {"Vzz_1e21_V_per_m2": 6.23, "asymmetry": 0.93, "Vzz_axis": "towards a neighbouring In", "isotope": "69Ga", "quadrupole_coupling_size_MHz": 25.8, "highest_NQR_line_MHz": 14.6}}}, "ground_state": {"method": "r²SCAN", "program": "dft", "energy_above_hull_meV_per_atom": 61, "magnetic_order": "antiferromagnetic", "kind_of_order_is_decided_in_this_method": false}, "notes_on_the_results": {"notes": ["By Löwdin's projections, Ga1's p orbital along the axis of Vzz holds 0.69 electrons, and the two across it 0.79 each on average; Ga2's p orbital along the axis of Vzz holds 0.70 electrons, and the two across it 0.83 each on average. These counts move charge from anions to cations, so they compare only between sites with like neighbours, and to about 0.03 electron. In our tests an imbalance of under 0.2 electron followed the gradient poorly.", "At La1, La2 and In, a coarser mesh of k-points may change the gradient by up to a quarter, or by 0.04 × 10²¹ V/m² where it is small.", "Where the asymmetry is near 1, Vzz's sign and axis say little.", "The remaining notes are on the crystal's structure and ground state.", "Another structure of this formula, one from Alexandria in space group Cmmm, lies 37 meV per atom below the crystal.", "The magnetic order is undecided, since the lowest states are too close to rank with confidence."]}, "run_times": {"this_property": ["r²SCAN single point with electric field gradients, 2 runs (20 atoms, spin-polarised): 1.8 min (192 k-points) and 3.3 min (405 k-points) on 16 vCPUs (Intel Xeon).", "r²SCAN single point (20 atoms, 256 k-points, spin-polarised): 3.1 min on 16 vCPUs (Intel Xeon).", "Together these used 2.2 vCPU-hours."]}}